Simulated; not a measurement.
{"formula": "Ca2Ag3Zn", "space_group": "Cm", "property": "electric field gradients and quadrupole couplings", "method": {"name": "r²SCAN", "program": "dft", "known_error": "In our tests on 74 crystals, 83 quadrupole couplings of various elements lay typically 10% from the measured ones, and within 25% four times in five, though small ones can be far off."}, "notes": ["The gradients are for atoms at rest. Vzz is the tensor's principal value of largest size. A coupling is the size of eQVzz/h, for the isotope's tabulated quadrupole moment Q (Stone, IAEA, INDC(NDS)-0833, 2021). A site's number counts its element's sites in the structure's order."], "caution": "Some of these results are doubtful; see the notes after them.", "structure": {"cell": {"a": 10.798, "b": 4.631, "c": 7.307, "beta": 132.64}, "sites": [["Ca", "2a", 0, 0, 0], ["Ca", "2a", 0.0986, 0, 0.5952], ["Ag", "2a", 0.3761, 0, 0.1813], ["Ag", "2a", 0.4015, 0, 0.605], ["Ag", "2a", 0.71, 0, 0.3981], ["Zn", "2a", 0.7173, 0, 0.0284]], "relaxed_in": "r²SCAN", "starting_structure": "a calculated one from the Open Quantum Materials Database"}, "values": {"sites": {"Ca1": {"Vzz_1e21_V_per_m2": 0.57, "asymmetry": 0.67, "isotope": "43Ca", "quadrupole_coupling_size_MHz": 0.56, "highest_NQR_line_MHz": 0.114}, "Ca2": {"Vzz_1e21_V_per_m2": -0.2, "asymmetry": 0.93, "isotope": "43Ca", "quadrupole_coupling_size_MHz": 0.197, "highest_NQR_line_MHz": 0.038}, "Ag1": {"Vzz_1e21_V_per_m2": 4.51, "asymmetry": 0.17}, "Ag2": {"Vzz_1e21_V_per_m2": 4.72, "asymmetry": 0.62}, "Ag3": {"Vzz_1e21_V_per_m2": 3.99, "asymmetry": 0.6}, "Zn": {"Vzz_1e21_V_per_m2": 3.12, "asymmetry": 0.02, "Vzz_axis": "towards a neighbouring Ag", "isotope": "67Zn", "quadrupole_coupling_size_MHz": 9.2, "highest_NQR_line_MHz": 2.76}}}, "ground_state": {"method": "r²SCAN", "program": "dft", "energy_above_hull_meV_per_atom": 0, "magnetic_order": "none"}, "notes_on_the_results": {"notes": ["At Ca1, Ca2, Ag1, Ag2 and Ag3, a coarser mesh of k-points may change the gradient by up to a quarter, or by 0.04 × 10²¹ V/m² where it is small.", "Where the asymmetry is near 1, Vzz's sign and axis say little."]}, "run_times": {"this_property": ["r²SCAN single point with electric field gradients, 2 runs (6 atoms): 15 s (1,440 k-points) and 50 s (3,072 k-points) on 16 vCPUs (AMD EPYC)."]}}